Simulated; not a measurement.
{"formula": "CsCd3Br7", "space_group": "C2/m", "property": "effective masses", "method": {"name": "r²SCAN+rVV10 without spin–orbit coupling or phonons, as the bare bands' conductivity masses, averaged over each edge's carriers at 300 K", "program": "The DFT code and BoltzTraP2 26.3.1", "known_error": "In our tests against HSE06 with spin–orbit coupling, r²SCAN's mean masses were 8% off for the electrons of 12 semiconductors and 13% off for the holes of nine, which were mostly too light."}, "notes": ["A carrier's mass is the harmonic mean over directions.", "The distance to the next band is the least at one k-point, among the states within 0.1 eV of the edge.", "The remaining notes are on the crystal's structure and ground state.", "The gap of a halide in r²SCAN+rVV10 is typically 25 to 35% too narrow, by our tests."], "caution": "The crystal's structure or ground state is in some doubt; see the notes after the results.", "structure": {"cell": {"a": 9.84, "b": 9.865, "c": 6.961, "beta": 82.59}, "sites": [["Cs", "2a", 0, 0, 0], ["Cd", "2b", 0, 0.5, 0], ["Cd", "4h", 0, 0.2898, 0.5], ["Br", "2c", 0, 0, 0.5], ["Br", "4i", 0.3454, 0, 0.6992], ["Br", "8j", 0.157, 0.3035, 0.784]], "relaxed_in": "r²SCAN+rVV10", "starting_structure": "a calculated one from the Alexandria database"}, "values": {"electron_mass_mₑ": 0.34, "electron_masses_by_direction_mₑ": {"along b": 0.28, "at 21° from [101]": 0.32, "at 2° from [10−1]": 0.45}, "electron_density_of_states_mass_mₑ": 0.33, "effective_density_of_conduction_states_at_300_K_per_cm3": 4.8e+18, "conduction_bottom_at": "Γ", "distance_to_the_next_conduction_band_eV": 1.84, "hole_mass_mₑ": 1.4, "hole_masses_by_direction_mₑ": {"along b": 0.9, "along [101]": 1.2, "at 20° from [10−1]": 5.2}, "hole_density_of_states_mass_mₑ": 2.2, "effective_density_of_valence_states_at_300_K_per_cm3": 8.2e+19, "valence_top_at": "Γ", "distance_to_the_next_valence_band_eV": 0.02}, "ground_state": {"method": "r²SCAN+rVV10", "program": "dft", "energy_above_hull_meV_per_atom": 72, "magnetic_order": "none"}, "notes_on_the_results": {"notes": ["The remaining notes are on the crystal's structure and ground state.", "The crystal's strongest bonds, judged by their lengths, formed layers before its relaxation, and now form a three-dimensional network."]}, "run_times": {"this_property": ["r²SCAN+rVV10 single point with band energies, 6 runs (11 atoms, 30 k-points): from 5 s (bands at 144 k-points) to 15 s (bands at 280 k-points) on 16 vCPUs, summing to 55 s.", "r²SCAN+rVV10 single point with band energies (11 atoms, 30 k-points, bands at 1 k-point): 8 s on 4 vCPUs (AMD EPYC).", "BoltzTraP2, band interpolation and Boltzmann transport (11 atoms, 5 bands, 718 irreducible k-points): 30 s on 4 vCPUs (AMD EPYC).", "Together these used 17 vCPU-minutes."]}}